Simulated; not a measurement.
{"formula": "Y4Co7Sn6", "space_group": "Im-3m", "property": "electric field gradients and quadrupole couplings", "method": {"name": "r²SCAN", "program": "dft", "known_error": "In our tests on 74 crystals, none a known magnet or with a U, 83 quadrupole couplings lay typically 10% from the measured ones, but small ones can be far off, and in four salts with nearly degenerate d orbitals Fe's Mössbauer splittings were mostly 1.6 to 3 times too large."}, "notes": ["The gradients are for atoms at rest. Vzz is the tensor's principal value of largest size. A coupling is the size of eQVzz/h, for the isotope's tabulated quadrupole moment Q (Stone, IAEA, INDC(NDS)-0833, 2021). A site's number counts its element's sites in the structure's order.", "Spin–orbit coupling is left out, which can move the gradients at and beside Sn. In our tests it moved some heavy elements' by next to nothing, and Bi's in Bi₂Se₃ by over half.", "The remaining notes are on the crystal's structure and ground state.", "r²SCAN puts the magnetic metals Cr, Fe and Co too low in energy beside many of their compounds, so one that has been made can seem unstable, most of all where that element is among its competing phases.", "r²SCAN can give a metal moments that are too large, or that the real one lacks, and can choose the wrong order."], "caution": "Some of these results are doubtful; see the notes after them.", "values": {"sites": {"Y": {"Vzz_1e21_V_per_m2": 8.55, "asymmetry": 0.11}, "Co1": {"Vzz_1e21_V_per_m2": -7.29, "asymmetry": 0.0, "Vzz_axis": "along ⟨100⟩ (towards a neighbouring Sn)", "isotope": "59Co", "quadrupole_coupling_size_MHz": 74.0, "highest_NQR_line_MHz": 15.9}, "Co2": {"Vzz_1e21_V_per_m2": 2.51, "asymmetry": 0.04, "Vzz_axis": "along ⟨100⟩", "isotope": "59Co", "quadrupole_coupling_size_MHz": 25.5, "highest_NQR_line_MHz": 5.46}, "Sn": {"Vzz_1e21_V_per_m2": 10.7, "asymmetry": 0.06}}}, "structure": {"cell": {"a": 8.62}, "sites": [["Y", "8c", 0.25, 0.25, 0.25], ["Co", "2a", 0, 0, 0], ["Co", "12d", 0.25, 0, 0.5], ["Sn", "12e", 0.3167, 0, 0]], "relaxed_in": "r²SCAN", "starting_structure": "a guess, made by putting other elements into a known structure and scaling its cell"}, "ground_state": {"method": "r²SCAN", "program": "dft", "energy_above_hull_meV_per_atom": 144, "magnetic_order": "antiferromagnetic"}, "notes_on_the_results": {"notes": ["By Löwdin's projections, Co1's d orbitals hold 7.85 electrons, and dxy + dx²−y² − (dxz + dyz)/2 − dz² is −0.29, with z along the axis of Vzz; Co2's d orbitals hold 7.82 electrons, and dxy + dx²−y² − (dxz + dyz)/2 − dz² is +0.12, with z along the axis of Vzz. These counts move charge from anions to cations, so they compare only between sites with like neighbours, and to about 0.03 electron. A positive imbalance makes Vzz more positive, but uneven p orbitals, which aren't counted, often outweigh it.", "The structure's symmetry would allow no gradient at Co1, but the magnetic order, or a distortion too slight to be shown, breaks that symmetry.", "At Y and Sn, a coarser mesh of k-points may change the gradient by up to a quarter, or by 0.04 × 10²¹ V/m² where it is small.", "The gradients are those of the magnetic state, whose order, uneven filling of the orbitals or slight distortion can give a site a gradient or an asymmetry that the structure's symmetry forbids. Where it makes a site's atoms differ, the largest is given. Vzz runs from −1.11 to +2.51 at Co2 and from +8.4 to +10.7 at Sn. An NQR line leaves out the hyperfine field of that order, which would split it.", "The remaining notes are on the crystal's structure and ground state.", "A non-collinear magnetic order, of which none was calculated, is likely to be lower.", "In its magnetic order, a distortion strains the crystal by up to 0.3%, which is averaged out in the structure that is given."]}, "run_times": {"this_property": ["r²SCAN single point with electric field gradients (34 atoms, 150 k-points, spin-polarised): 24 min on 32 vCPUs (Intel Xeon).", "r²SCAN single point with electric field gradients (34 atoms, 96 k-points, spin-polarised): 17 min on 16 vCPUs (Intel Xeon).", "r²SCAN single point with electric field gradients, with its SCF unconverged, 2 runs (34 atoms, 96 k-points, spin-polarised): 5.5 to 6.6 min each on 16 vCPUs.", "r²SCAN single point (34 atoms, 128 k-points, spin-polarised): 2.4 min on 16 vCPUs (AMD EPYC).", "Together these used 21 vCPU-hours."]}}